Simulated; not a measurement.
{"formula": "Cs2(AsF6)Cl", "space_group": "R-3m", "property": "effective masses", "method": {"name": "r²SCAN without spin–orbit coupling or phonons, as the bare bands' conductivity masses, averaged over each edge's carriers at 300 K", "program": "The DFT code and BoltzTraP2 26.3.1", "known_error": "We have no test on bands as narrow as its holes', whose masses depend strongly on the functional, and whose real carriers often hop as small polarons, while in our tests the electrons' masses of 12 semiconductors were 8% off HSE06's."}, "notes": ["A carrier's mass is the harmonic mean over directions.", "The distance to the next band is the least at one k-point, among the states within 0.1 eV of the edge.", "A density-of-states mass gives the effective density of states at 300 K, and can lie under the conductivity mass where a band isn't parabolic.", "Values are capped at 50 mₑ. A heavier mass is only rough, and the interpolation's noise can make it far too light.", "Coordinates of k are in the reciprocal axes of the conventional cell.", "The remaining notes are on the crystal's structure and ground state.", "The gap of a halide in r²SCAN is typically 25 to 35% too narrow, by our tests."], "values": {"electron_mass_mₑ": 1.2, "electron_masses_by_direction_mₑ": {"in the ab plane": 0.9, "along c": 2.8}, "electron_density_of_states_mass_mₑ": 1.1, "effective_density_of_conduction_states_at_300_K_per_cm3": 2.8e+19, "conduction_bottom_at": "Γ", "distance_to_the_next_conduction_band_eV": 0.06, "hole_mass_mₑ": 42, "hole_masses_by_direction_mₑ": {"in the ab plane": 28, "along c": "over 50"}, "hole_density_of_states_mass_mₑ": 29, "effective_density_of_valence_states_at_300_K_per_cm3": 3.9e+21, "valence_top_at": "near k = (0.33, 0.29, 0.17)", "distance_to_the_next_valence_band_eV": 0.0}, "structure": {"cell": {"a": 5.392, "c": 54.613}, "sites": [["Cs", "6c", 0, 0, 0.1173], ["Cs", "6c", 0, 0, 0.284], ["As", "3a", 0, 0, 0], ["As", "3b", 0, 0, 0.5], ["Cl", "6c", 0, 0, 0.4166], ["F", "18h", 0.1516, 0.8484, 0.0185], ["F", "18h", 0.152, 0.848, 0.4816]], "relaxed_in": "r²SCAN", "starting_structure": "a calculated one from the Alexandria database"}, "ground_state": {"method": "r²SCAN", "program": "dft", "energy_above_hull_meV_per_atom": 21, "magnetic_order": "none"}, "notes_on_the_results": {"notes": ["Holes, whose edge lies at a point near k = (0.33, 0.29, 0.17): 28.2 mₑ in the ab plane and 800 along c, with a harmonic mean of 41.6. Their density-of-states mass, with all bands and valleys, is 28.8 mₑ. Two bands meet at the edge, to within 5 meV."]}, "run_times": {"this_property": ["r²SCAN single point with band energies, 2 runs (20 atoms, 25 k-points): 10 s (bands at 1 k-point) and 20 s (bands at 20 k-points) on 4 vCPUs (Intel Xeon).", "r²SCAN single point with band energies, 4 runs (20 atoms, 25 k-points): from 14 s (bands at 63 k-points) to 84 s (bands at 320 k-points) on 16 vCPUs (Intel Xeon), summing to 2.8 min.", "BoltzTraP2, band interpolation and Boltzmann transport (20 atoms, 8 bands, 92 irreducible k-points): 4 s on 4 vCPUs (AMD EPYC).", "Together these used 47 vCPU-minutes."]}}